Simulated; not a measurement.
{"material": "Fe(110) on HfO₂(101) (tetragonal zirconia structure)", "family": "metal films on oxides and halides", "design": {"metal": "Fe(110)", "substrate": "t-HfO2(101)"}, "interface": "Fe(110) on HfO₂(101) (tetragonal zirconia structure)", "metal_structure": "bcc", "model": "A clean film on a clean face, at 0 K. It is strained to a common cell with at least six of its atoms to a layer, and never to a smaller one or a multiple of that, even where the two lattices match, so it usually meets the face at many different sites. The work of adhesion is the work to part them, or twice the metal's surface energy if that is less. The contact angle follows from it by the Young–Dupré equation.", "method": "r²SCAN+rVV10 with PAW at 450 eV, in the DFT code. The learned potential PET-MAD searched for the face's reconstruction and the film's placing, and DFT relaxed the lowest that it found, with the ceramic's lower half held and the film's outer layers rigid. There is no dipole correction. Each material's crystal and surface energy, and an insulator's band edges, were calculated once beforehand, and aren't among this design's timed runs.", "check_against_measurements": {"summary": "The work of adhesion was compared with published wetting, mostly read at second hand (Harding 1970, Ogino 1973, Li 1992, Gladkikh 2015, and others). Nearly all is of liquid drops, whose works were divided by 0.78, the median ratio of the liquids' measured tensions to the calculated surface energies. On 46 pairs, changes were 0.73 J/m² off, against 0.84 for predicting none, but changes of substrate alone were no better than predicting none, and Fe, Co and Ni on silica came out about 1 J/m² too low. So the least change is supported only for a change of metal. A single contact angle, fitted to all pairs, does better, at 0.60. Pairs that reacted in the laboratory were left out, though some are allowed here, such as Ti on MgO. The angle was not scored, and the height and the barrier are unchecked. Three pairs that were found later, on Y₂O₃ and BaTiO₃, were missed by 0.4 to 0.6 J/m², and leave those figures nearly as they are. Only 16 of the listed crystals were compared, so the rest are unchecked, as are films of Sb, Bi and compounds.", "properties": {"work of adhesion": {"bar": "missed, with an error in a change of 0.73 J/m² where at most 0.45 was allowed, and 73% of signs right where 80% were needed", "least_change_taken_as_resolved": "0.8 J/m²"}}, "failed": {"a work of adhesion's change between two substrates": "an error in a change of 0.68 J/m², against a bar of 0.45 and 0.60 for predicting no change"}}, "warnings": ["PET-MAD has no spin and distorts iron films, so this placing is little better than random. A defect left in the film can lower the work by about 0.25 J/m².", "The pair was screened for reactions by a potential with no spin, which can miss this metal's."], "caution": "Some of these results are doubtful; see the notes after them.", "work_of_adhesion_J_per_m2": 1.66, "work_to_part_J_per_m2": 1.66, "work_to_part_before_sides_relax_J_per_m2": 2.6, "work_to_part_by_PET_MAD_J_per_m2": 1.93, "given_back_as_sides_relax_J_per_m2": {"film": 0.11, "ceramic": 0.82}, "contact_angle_degrees": 115, "metal_surface_energy_J_per_m2": 2.84, "ceramic_surface_energy_mean_of_both_faces_J_per_m2": 1.57, "first_layer_above_highest_ceramic_atom_angstrom": 1.29, "first_layer_to_nearest_ceramic_atom": {"Fe–O": {"least_angstrom": 2.0, "mean_angstrom": 2.31, "film_atoms": 12, "film_atoms_near_the_least": 8, "near_means_within_angstrom": 0.35}, "Fe–Hf": {"least_angstrom": 2.67, "mean_angstrom": 3.05, "film_atoms": 12, "film_atoms_near_the_least": 6, "near_means_within_angstrom": 0.35}}, "in_the_top_angstrom_of_a_cell_of_the_bare_face": "2 O and 2 Hf", "area_angstrom2": 67.3, "film_principal_strains": [0.0083, -0.0349], "angle_as_laid_between_film_shortest_in_plane_bond_and_face_shortest_repeat_degrees": 12.4, "k_mesh": [4, 3, 1], "electron_barrier_with_HSE06_edges_eV": 2.31, "ceramic_HSE06_gap_on_its_mesh_eV": 6.36, "barrier_range_over_the_middle_atoms_eV": 0.96, "barrier_definition": "The bulk's HSE06 conduction edge, lined up on the electrostatic potential at the slab's middle atoms, less the slab's r²SCAN+rVV10 Fermi level. The range is the span of those atoms' line-ups. That span is between single sites of a thin, relaxed slab, and isn't the mean's error. In 173 test designs the innermost atoms alone moved the mean by at most about 0.25 eV.", "bulk_HSE06_and_r2SCAN_edges_seconds_on_16_CPUs": 11, "structure_relaxed_by_PET_MAD": {"cell_angstrom": [[-6.285, 3.569, 0.0], [-6.285, -7.137, 0.0], [0.0, 0.0, 26.073]], "elements": ["O", "O", "O", "O", "O", "O", "Hf", "Hf", "Hf", "Hf", "Hf", "Hf", "O", "O", "O", "O", "O", "O", "O", "O", "O", "O", "O", "O", "Hf", "Hf", "Hf", "Hf", "Hf", "Hf", "O", "O", "O", "O", "O", "O", "O", "O", "O", "O", "O", "O", "Hf", "Hf", "Hf", "Hf", "Hf", "Hf", "O", "O", "O", "O", "O", "O", "Fe", "Fe", "Fe", "Fe", "Fe", "Fe", "Fe", "Fe", "Fe", "Fe", "Fe", "Fe", "Fe", "Fe", "Fe", "Fe", "Fe", "Fe", "Fe", "Fe", "Fe", "Fe", "Fe", "Fe", "Fe", "Fe", "Fe", "Fe", "Fe", "Fe", "Fe", "Fe", "Fe", "Fe", "Fe", "Fe", "Fe", "Fe", "Fe", "Fe", "Fe", "Fe", "Fe", "Fe", "Fe", "Fe", "Fe", "Fe"], "positions_angstrom": [[-7.322, -1.971, 5.5], [-7.322, -5.54, 5.5], [-7.322, 1.598, 5.5], [-10.786, -3.613, 5.749], [-4.501, -0.045, 5.749], [-4.501, -3.613, 5.749], [-8.534, -3.506, 6.448], [-2.248, 0.063, 6.448], [-8.534, 0.063, 6.448], [-5.469, -5.418, 6.359], [-5.469, 1.719, 6.359], [-5.469, -1.849, 6.359], [-9.366, -1.778, 7.045], [-9.366, -5.347, 7.045], [-3.081, -1.778, 7.045], [-6.664, -3.693, 7.266], [-0.379, -0.125, 7.266], [-6.664, -0.125, 7.266], [-5.237, -5.47, 8.417], [-5.237, 1.667, 8.417], [-5.237, -1.901, 8.417], [-8.788, -3.569, 8.719], [-2.503, -0.0, 8.719], [-8.788, -0.0, 8.719], [-6.492, -3.569, 9.303], [-0.207, -0.0, 9.303], [-6.492, -0.0, 9.303], [-9.635, -1.784, 9.303], [-3.35, 1.784, 9.303], [-3.35, -1.784, 9.303], [-7.335, -1.773, 9.954], [-7.341, -5.379, 9.932], [-7.346, 1.756, 9.982], [-10.974, -3.765, 10.272], [-4.614, -0.029, 10.151], [-4.587, -3.651, 10.178], [-9.468, -1.999, 11.348], [-3.138, 1.664, 11.508], [-3.211, -1.688, 11.391], [-6.755, -3.59, 11.612], [-0.662, -0.039, 11.838], [-6.634, -0.006, 11.721], [-10.635, -3.585, 12.299], [-4.528, -0.01, 12.18], [-4.504, -3.61, 12.205], [-7.59, -1.818, 12.332], [-7.527, -5.32, 12.34], [-7.642, 1.674, 12.292], [-5.34, -5.39, 12.825], [-5.275, 1.806, 12.933], [-5.368, -1.873, 12.818], [-8.751, -3.46, 13.284], [-3.048, -0.368, 13.63], [-8.876, -0.081, 12.874], [-9.567, -2.785, 14.996], [-11.618, -1.44, 14.836], [-12.762, -3.762, 14.864], [-12.855, -6.322, 15.124], [-13.83, -0.396, 14.975], [-14.876, -2.605, 14.789], [-14.828, -4.996, 15.037], [-15.506, -7.297, 14.76], [-17.1, -1.452, 14.789], [-16.927, -3.831, 15.124], [-17.969, -5.965, 14.725], [-19.987, -5.061, 15.088], [-8.21, -2.519, 16.811], [-10.192, -1.215, 16.652], [-11.195, -3.494, 16.582], [-11.31, -5.948, 16.794], [-12.275, -0.032, 16.659], [-13.284, -2.23, 16.519], [-13.382, -4.748, 16.778], [-14.276, -7.094, 16.747], [-15.454, -1.167, 16.53], [-15.463, -3.566, 16.83], [-16.393, -5.977, 16.594], [-18.395, -4.706, 16.693], [-9.829, -2.485, 18.554], [-11.924, -1.295, 18.554], [-12.448, -3.674, 18.554], [-12.972, -6.053, 18.554], [-14.02, -0.106, 18.554], [-14.543, -2.485, 18.554], [-15.067, -4.864, 18.554], [-15.591, -7.243, 18.554], [-16.638, -1.295, 18.554], [-17.162, -3.674, 18.554], [-17.686, -6.053, 18.554], [-19.781, -4.864, 18.554], [-8.52, -1.89, 20.572], [-10.615, -0.7, 20.572], [-11.139, -3.079, 20.572], [-11.662, -5.458, 20.572], [-12.71, 0.489, 20.572], [-13.234, -1.89, 20.572], [-13.758, -4.269, 20.572], [-14.281, -6.648, 20.572], [-15.329, -0.7, 20.572], [-15.853, -3.079, 20.572], [-16.376, -5.458, 20.572], [-18.472, -4.269, 20.572]]}, "structure_relaxed_by_DFT": {"cell_angstrom": [[-6.285, 3.569, 0.0], [-6.285, -7.137, 0.0], [0.0, 0.0, 26.073]], "elements": ["O", "O", "O", "O", "O", "O", "Hf", "Hf", "Hf", "Hf", "Hf", "Hf", "O", "O", "O", "O", "O", "O", "O", "O", "O", "O", "O", "O", "Hf", "Hf", "Hf", "Hf", "Hf", "Hf", "O", "O", "O", "O", "O", "O", "O", "O", "O", "O", "O", "O", "Hf", "Hf", "Hf", "Hf", "Hf", "Hf", "O", "O", "O", "O", "O", "O", "Fe", "Fe", "Fe", "Fe", "Fe", "Fe", "Fe", "Fe", "Fe", "Fe", "Fe", "Fe", "Fe", "Fe", "Fe", "Fe", "Fe", "Fe", "Fe", "Fe", "Fe", "Fe", "Fe", "Fe", "Fe", "Fe", "Fe", "Fe", "Fe", "Fe", "Fe", "Fe", "Fe", "Fe", "Fe", "Fe", "Fe", "Fe", "Fe", "Fe", "Fe", "Fe", "Fe", "Fe", "Fe", "Fe", "Fe", "Fe"], "positions_angstrom": [[-7.322, -1.971, 5.5], [-7.322, -5.54, 5.5], [-7.322, 1.598, 5.5], [-10.786, -3.613, 5.749], [-4.501, -0.045, 5.749], [-4.501, -3.613, 5.749], [-8.534, -3.506, 6.448], [-2.248, 0.063, 6.448], [-8.534, 0.063, 6.448], [-5.469, -5.418, 6.359], [-5.469, 1.719, 6.359], [-5.469, -1.849, 6.359], [-9.366, -1.778, 7.045], [-9.366, -5.347, 7.045], [-3.081, -1.778, 7.045], [-6.664, -3.693, 7.266], [-0.379, -0.125, 7.266], [-6.664, -0.125, 7.266], [-5.237, -5.47, 8.417], [-5.237, 1.667, 8.417], [-5.237, -1.901, 8.417], [-8.788, -3.569, 8.719], [-2.503, 0.0, 8.719], [-8.788, 0.0, 8.719], [-6.492, -3.569, 9.303], [-0.207, 0.0, 9.303], [-6.492, 0.0, 9.303], [-9.635, -1.784, 9.303], [-3.35, 1.784, 9.303], [-3.35, -1.784, 9.303], [-7.401, -1.781, 9.686], [-7.344, -5.358, 9.901], [-7.333, 1.738, 9.945], [-10.924, -3.647, 10.221], [-4.623, -0.079, 10.109], [-4.588, -3.654, 10.21], [-9.358, -1.881, 11.496], [-3.185, 1.603, 11.38], [-3.159, -1.67, 11.393], [-6.883, -3.463, 11.577], [-0.7, -0.025, 11.662], [-6.662, -0.138, 11.667], [-10.692, -3.584, 12.265], [-4.507, -0.066, 12.137], [-4.349, -3.629, 12.247], [-7.539, -1.8, 12.59], [-7.562, -5.267, 12.192], [-7.508, 1.679, 12.19], [-5.429, -5.375, 12.536], [-5.371, 1.792, 12.794], [-5.245, -1.908, 12.926], [-8.922, -3.923, 13.303], [-3.152, -0.02, 13.677], [-8.792, 0.168, 13.112], [-9.663, -2.996, 14.996], [-11.794, -1.864, 14.62], [-12.281, -4.286, 14.928], [-12.817, -6.656, 15.069], [-13.876, -0.644, 14.966], [-14.316, -3.071, 14.994], [-14.871, -5.428, 14.943], [-15.529, -7.747, 14.931], [-16.465, -1.907, 14.932], [-17.048, -4.291, 15.08], [-17.764, -6.595, 14.961], [-19.765, -5.363, 15.234], [-8.44, -2.45, 17.078], [-10.52, -1.262, 16.951], [-10.998, -3.649, 16.981], [-11.487, -6.02, 17.018], [-12.589, -0.072, 17.035], [-13.059, -2.449, 16.963], [-13.584, -4.83, 17.003], [-14.182, -7.192, 17.038], [-15.175, -1.274, 17.006], [-15.672, -3.648, 17.039], [-16.262, -6.027, 16.98], [-18.338, -4.817, 17.074], [-9.684, -3.054, 19.053], [-11.779, -1.864, 19.053], [-12.303, -4.243, 19.053], [-12.826, -6.622, 19.053], [-13.874, -0.674, 19.053], [-14.398, -3.054, 19.053], [-14.922, -5.432, 19.053], [-15.445, -7.812, 19.053], [-16.493, -1.864, 19.053], [-17.017, -4.243, 19.053], [-17.54, -6.622, 19.053], [-19.636, -5.432, 19.053], [-8.374, -2.459, 21.071], [-10.47, -1.269, 21.071], [-10.993, -3.648, 21.071], [-11.517, -6.027, 21.071], [-12.565, -0.08, 21.071], [-13.088, -2.459, 21.071], [-13.612, -4.838, 21.071], [-14.136, -7.217, 21.071], [-15.184, -1.269, 21.071], [-15.707, -3.648, 21.071], [-16.231, -6.027, 21.071], [-18.326, -4.838, 21.071]]}, "notes_on_the_results": {"warnings": ["The ceramic's top, from which the height is taken, is at its highest O, and 0.58 Å above the bare face's. Of the atoms in its outer 1 Å, 2 of 6 O have risen by 0.21 to 0.58 Å, 1 of 6 Hf has risen by 0.44 Å, 1 of 6 O has sunk by 0.33 Å and 1 of 6 Hf has sunk by 0.11 Å. The rest have kept their heights within 0.1 Å."]}, "run_times": ["search of a film's placings with PET-MAD (102 atoms): 125 s on 16 vCPUs (Intel Xeon).", "r²SCAN+rVV10 relaxation of a slab (102 atoms): 1,846 s on 60 vCPUs (Intel Xeon).", "r²SCAN+rVV10 relaxation of a slab, 4 runs (48 to 54 atoms): 41 to 921 s each on 16 vCPUs (AMD EPYC).", "r²SCAN+rVV10 levels of a slab (102 atoms): 165 s on 60 vCPUs (Intel Xeon)."]}